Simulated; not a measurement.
{"material": "amorphous SiO₂/largely crystalline HfO₂ with an oxide layer of 50% Mg and 50% Sc", "family": "dipole layers between amorphous silica and largely crystalline hafnia", "design": {"dopant": "Sc", "codopant": "Mg", "share": 50}, "added_cations_1e14_per_cm2": {"Mg": 3.63, "Sc": 3.63}, "method": "Learned potentials made this structure. NEP89 quenched the two films, and PET-MAD relaxed them, and then, with every mass set to 25 u, melted the middle of the stack at 5000 K, held it at 3200 K for 4.5 ps, cooled it to 1400 K in 9 ps and then to 100 K, and relaxed it. r²SCAN at 500 eV (PAW, Γ point, dipole correction) then relaxed it for up to 12 steps, towards 0.12 eV/Å. Atoms tagged 0 stayed where the potentials put them, and those tagged 2 moved as one body. The undoped stacks' and crystalline oxides' values were calculated beforehand in the DFT code, with the same PAW files. A threshold shift is the vacuum step of a blank, which is the same stack with a layer of HfO₂, less this stack's.", "check_against_measurements": "This method missed its check: for six elements, differences between mean shifts were 0.32 V off, where 0.25 was allowed and predicting no change gives 0.44. That supports a large change's direction, and not its size. The other quantities are unchecked. Measured with Sc alone, in other stacks: −0.05 V for a whole film of its oxide, with fixed charge taken out (Adachi et al., ECS Transactions 11(4), 157, 2007).", "limits": "There is no silicon channel, gate metal or fixed charge, and the layer was put at the interface by hand. The potentials have no explicit long-range electrostatics. PET-MAD's energies favour large dipoles more than r²SCAN's do, so it probably exaggerates differences between layers. The slab's free faces can set its gap. The melt's height is fixed by an assumed volume for each oxide, which the added thickness mostly repeats.", "note": "This is one small glass. Its step scatters from glass to glass by 0.6 to 1.2 V, depending on the layer, so only the mean of many is a prediction. A state's shares are as the DFT code divides it among the atoms, and another division would give other shares.", "zero_of_the_shifts": "The blank only adds HfO₂ to HfO₂, which should shift nothing, yet its vacuum step lies 0.26 ± 0.05 V from that of the stack with no layer, for an unknown cause. So the zero of these shifts is unsure by about that much, and those from the blank were mostly more negative than the measured ones.", "threshold_shift_of_all_cells_V": {"mean": -0.277, "standard_error": 0.072, "cells": 128, "mean_from_the_stack_with_no_layer": -0.012}, "r2SCAN": {"vacuum_step_hafnia_less_silica_eV": -1.64, "slab_gap_eV": 3.844, "highest_filled_state_shares": {"Si": 0.01, "O": 0.94, "Hf": 0.01, "Sc": 0.02, "Mg": 0.01}, "lowest_empty_state_shares": {"Si": 0.0, "O": 0.4, "Hf": 0.6, "Sc": 0.01, "Mg": 0.0}, "threshold_shift_V": 0.096, "largest_force_left_eV_per_angstrom": 0.063, "dopants": {"Mg": {"effective_coordination_number": 4.17, "oxygen_bond_angstrom": 1.989, "share_of_its_oxygens_on_Si": 0.29, "share_of_its_oxygens_on_Hf": 0.76}, "Sc": {"effective_coordination_number": 4.8, "oxygen_bond_angstrom": 2.06, "share_of_its_oxygens_on_Si": 0.53, "share_of_its_oxygens_on_Hf": 0.58}}, "Si_O_Si_bridges": 40, "oxygens_on_one_Si": 16, "O_O_bonds": 0}, "structure_from_the_learned_potentials": {"cell_angstrom": [10.5, 10.5, 28.0], "elements": "Si O Si Si Si O O O O Si O O Si O O O O O Si O O Si O O Si Si O Si O Si O O O O Si O O Si O Si O O O Si Si O Si Si Si O Si O O O Si O O O O O O O O Si O O O O O Si O O Hf O Hf O O O O O O Hf O O O Hf Hf O Hf O O Hf Hf Hf O O Hf O Hf O O Hf Hf Hf O Hf O O O Hf O O Hf Hf Hf O O O O O O Hf O O Hf O O O O O O O O O O Hf O O Hf Hf O O O O Sc Mg Mg Sc O O Sc O O O Mg O O O O Sc Mg O", "tags": "000010011100010000011100110110011101101110000110110000111001101111001000221212122212212122222111211121122122221122122121122111222221111112111111111111111111111111", "positions_angstrom": [[8.664, 9.329, 6.172], [10.185, 8.838, 6.111], [7.684, 6.596, 6.025], [7.259, 2.282, 8.451], [3.11, 7.619, 16.607], [2.057, 10.131, 6.093], [5.978, 1.662, 7.658], [2.343, 1.965, 10.526], [4.344, 6.957, 12.298], [2.824, 2.396, 8.992], [9.453, 3.037, 5.178], [3.985, 9.291, 7.568], [4.941, 5.082, 6.198], [10.065, 0.044, 9.752], [10.035, 4.465, 7.428], [1.264, 8.725, 8.157], [8.048, 9.364, 7.692], [1.68, 3.224, 8.225], [7.469, 8.053, 8.492], [3.699, 0.243, 12.042], [3.643, 7.423, 9.666], [9.056, 7.206, 10.955], [6.226, 5.941, 5.682], [8.746, 0.332, 5.562], [5.297, 4.4, 9.13], [3.96, 6.329, 10.86], [8.416, 2.32, 7.336], [9.086, 1.144, 10.554], [4.166, 3.234, 9.289], [5.539, 1.998, 6.112], [4.389, 0.881, 5.841], [6.179, 5.789, 13.63], [3.418, 6.466, 15.504], [7.751, 1.26, 9.622], [3.386, 0.126, 6.883], [1.244, 1.033, 12.594], [0.519, 4.789, 9.877], [2.026, 5.938, 6.046], [8.934, 0.671, 12.142], [5.161, 10.259, 11.446], [6.771, 3.71, 9.046], [6.88, 1.986, 5.189], [7.811, 8.13, 5.424], [4.512, 8.522, 8.87], [0.859, 4.606, 8.342], [9.532, 2.744, 10.538], [2.229, 0.542, 11.438], [1.22, 8.806, 6.536], [9.954, 4.261, 10.974], [5.263, 5.448, 10.343], [9.922, 4.499, 5.799], [8.8, 5.603, 5.403], [1.813, 5.718, 7.647], [5.887, 7.891, 8.351], [7.07, 4.722, 14.369], [7.083, 3.2, 13.817], [5.923, 9.197, 12.391], [4.932, 5.23, 7.802], [3.539, 5.602, 5.58], [10.413, 7.917, 10.351], [1.848, 9.768, 10.518], [0.9, 5.006, 5.282], [4.924, 9.711, 9.948], [0.595, 9.231, 9.627], [7.883, 7.883, 10.037], [10.404, 9.446, 14.346], [4.967, 3.49, 5.888], [1.839, 7.519, 5.793], [8.945, 5.556, 10.953], [8.409, 1.913, 5.765], [7.998, 6.759, 7.64], [3.024, 1.074, 8.126], [6.251, 5.286, 21.296], [7.362, 3.536, 21.005], [1.387, 2.244, 16.879], [10.084, 0.034, 20.808], [0.932, 4.36, 16.501], [7.693, 1.787, 22.819], [3.721, 9.078, 16.396], [4.884, 1.784, 22.771], [10.083, 3.529, 20.804], [3.586, 0.033, 22.394], [5.335, 2.153, 16.873], [2.114, 0.033, 21.002], [7.364, 0.038, 21.006], [9.49, 7.756, 14.423], [0.999, 1.783, 21.285], [8.998, 5.359, 18.602], [1.001, 8.784, 21.287], [2.442, 8.784, 22.817], [2.441, 1.786, 22.81], [8.838, 3.534, 22.392], [1.0, 5.282, 21.286], [7.001, 2.28, 15.782], [2.261, 4.487, 13.949], [1.106, 5.582, 19.083], [6.251, 8.788, 21.294], [8.568, 5.264, 14.817], [7.913, 5.545, 16.917], [6.495, 10.413, 16.887], [4.835, 0.036, 20.811], [4.558, 0.442, 16.075], [0.405, 4.564, 14.457], [8.838, 0.036, 22.394], [7.695, 5.285, 22.822], [10.394, 0.094, 18.573], [10.136, 1.784, 22.764], [4.885, 5.285, 22.77], [2.113, 7.034, 21.004], [6.248, 1.787, 21.295], [3.761, 6.819, 17.947], [2.86, 1.363, 16.006], [3.587, 7.033, 22.396], [3.584, 3.534, 22.394], [7.175, 0.065, 18.748], [10.081, 7.032, 20.804], [4.884, 8.783, 22.767], [6.486, 2.021, 19.221], [2.442, 5.283, 22.816], [1.515, 7.309, 17.031], [8.847, 1.418, 18.962], [8.84, 7.034, 22.395], [7.694, 8.79, 22.821], [1.056, 1.745, 18.936], [8.361, 3.343, 19.118], [3.138, 3.537, 17.941], [4.833, 7.034, 20.811], [10.136, 5.282, 22.76], [4.833, 3.534, 20.812], [2.114, 3.535, 20.999], [10.136, 8.779, 22.763], [8.711, 9.406, 18.142], [0.25, 0.592, 16.719], [8.329, 1.011, 14.807], [9.26, 7.18, 16.575], [10.218, 0.854, 13.979], [8.194, 3.299, 17.138], [7.363, 7.037, 21.011], [2.352, 5.24, 17.596], [10.415, 7.099, 18.41], [8.658, 7.588, 12.483], [6.215, 8.846, 19.22], [0.713, 8.79, 19.144], [0.318, 2.494, 14.944], [5.566, 6.965, 18.74], [7.57, 8.699, 16.556], [6.544, 7.539, 12.983], [7.217, 10.473, 13.387], [6.654, 7.036, 17.088], [6.41, 4.43, 15.847], [4.017, 5.575, 13.749], [6.125, 1.024, 11.758], [0.173, 4.065, 12.412], [6.273, 5.012, 19.027], [5.478, 2.362, 12.94], [2.729, 5.328, 11.099], [4.251, 3.739, 12.753], [7.53, 8.639, 14.557], [5.638, 0.986, 14.474], [2.411, 3.699, 12.081], [4.988, 3.27, 18.622], [0.41, 6.495, 14.15]]}, "structure_after_r2SCAN": {"cell_angstrom": [10.5, 10.5, 28.0], "elements": "Si O Si Si Si O O O O Si O O Si O O O O O Si O O Si O O Si Si O Si O Si O O O O Si O O Si O Si O O O Si Si O Si Si Si O Si O O O Si O O O O O O O O Si O O O O O Si O O Hf O Hf O O O O O O Hf O O O Hf Hf O Hf O O Hf Hf Hf O O Hf O Hf O O Hf Hf Hf O Hf O O O Hf O O Hf Hf Hf O O O O O O Hf O O Hf O O O O O O O O O O Hf O O Hf Hf O O O O Sc Mg Mg Sc O O Sc O O O Mg O O O O Sc Mg O", "tags": "000010011100010000011100110110011101101110000110110000111001101111001000221212122212212122222111211121122122221122122121122111222221111112111111111111111111111111", "positions_angstrom": [[8.664, 9.329, 6.172], [10.185, 8.838, 6.111], [7.684, 6.596, 6.025], [7.259, 2.282, 8.451], [3.168, 8.05, 16.314], [2.057, 10.131, 6.093], [5.978, 1.662, 7.658], [2.361, 1.974, 10.509], [3.998, 6.93, 12.182], [2.839, 2.405, 8.983], [9.453, 3.037, 5.178], [3.985, 9.291, 7.568], [4.941, 5.082, 6.198], [10.12, 0.086, 9.64], [10.035, 4.465, 7.428], [1.264, 8.725, 8.157], [8.048, 9.364, 7.692], [1.68, 3.224, 8.225], [7.469, 8.053, 8.492], [3.698, 0.289, 12.054], [3.595, 7.399, 9.564], [9.116, 7.226, 10.894], [6.226, 5.941, 5.682], [8.746, 0.332, 5.562], [5.304, 4.404, 9.123], [3.847, 6.263, 10.729], [8.416, 2.32, 7.336], [9.148, 1.172, 10.456], [4.217, 3.191, 9.253], [5.539, 1.998, 6.112], [4.389, 0.881, 5.841], [6.31, 6.083, 13.242], [3.501, 6.69, 15.429], [7.791, 1.251, 9.571], [3.386, 0.126, 6.883], [1.311, 1.194, 12.639], [0.433, 4.913, 9.817], [2.026, 5.938, 6.046], [8.974, 0.686, 12.002], [5.141, 10.342, 11.414], [6.782, 3.71, 9.066], [6.88, 1.986, 5.189], [7.811, 8.13, 5.424], [4.512, 8.522, 8.87], [0.859, 4.606, 8.342], [9.568, 2.784, 10.462], [2.224, 0.591, 11.469], [1.22, 8.806, 6.536], [9.96, 4.298, 10.927], [5.254, 5.469, 10.322], [9.922, 4.499, 5.799], [8.8, 5.603, 5.403], [1.813, 5.718, 7.647], [5.887, 7.891, 8.351], [7.23, 5.059, 14.014], [7.338, 3.538, 13.468], [5.927, 9.36, 12.42], [4.932, 5.23, 7.802], [3.539, 5.602, 5.58], [10.447, 7.914, 10.256], [1.809, 9.798, 10.588], [0.9, 5.006, 5.282], [4.888, 9.69, 9.963], [0.624, 9.258, 9.604], [7.889, 7.879, 10.032], [10.64, 9.615, 14.335], [4.967, 3.49, 5.888], [1.839, 7.519, 5.793], [8.93, 5.584, 11.014], [8.409, 1.913, 5.765], [7.998, 6.759, 7.64], [3.024, 1.074, 8.126], [6.458, 5.681, 20.904], [7.57, 3.931, 20.613], [1.623, 2.706, 16.59], [10.291, 0.429, 20.416], [1.072, 4.79, 16.273], [7.9, 2.182, 22.427], [3.797, 9.463, 15.944], [5.091, 2.179, 22.379], [10.29, 3.924, 20.412], [3.794, 0.428, 22.002], [5.453, 2.498, 16.548], [2.322, 0.428, 20.61], [7.571, 0.433, 20.614], [9.694, 7.973, 14.284], [1.206, 2.178, 20.893], [9.14, 5.684, 18.296], [1.208, 9.178, 20.895], [2.649, 9.18, 22.425], [2.649, 2.181, 22.419], [9.046, 3.929, 22.0], [1.208, 5.677, 20.894], [7.117, 2.634, 15.44], [2.379, 4.691, 13.813], [1.302, 5.985, 18.732], [6.459, 9.183, 20.902], [8.675, 5.64, 14.569], [7.924, 5.885, 16.667], [6.591, 10.762, 16.557], [5.042, 0.431, 20.42], [4.674, 0.825, 15.69], [0.506, 4.879, 14.228], [9.045, 0.431, 22.002], [7.902, 5.68, 22.43], [10.588, 0.437, 18.176], [10.343, 2.18, 22.372], [5.092, 5.68, 22.378], [2.32, 7.428, 20.612], [6.455, 2.182, 20.903], [3.784, 7.417, 17.743], [3.014, 1.802, 15.605], [3.794, 7.428, 22.004], [3.792, 3.928, 22.003], [7.361, 0.464, 18.362], [10.289, 7.428, 20.412], [5.092, 9.178, 22.375], [6.703, 2.421, 18.843], [2.649, 5.678, 22.424], [1.567, 7.741, 16.662], [9.068, 1.781, 18.54], [9.048, 7.429, 22.003], [7.902, 9.185, 22.429], [1.246, 2.1, 18.563], [8.588, 3.692, 18.75], [3.311, 3.935, 17.555], [5.041, 7.429, 20.419], [10.344, 5.677, 22.369], [5.041, 3.929, 20.42], [2.321, 3.93, 20.607], [10.344, 9.174, 22.371], [8.899, 9.809, 17.74], [0.522, 0.9, 16.308], [8.479, 1.301, 14.646], [9.331, 7.469, 16.351], [10.444, 1.05, 14.199], [8.281, 3.69, 16.796], [7.57, 7.432, 20.619], [2.562, 5.666, 17.215], [10.558, 7.443, 18.096], [8.82, 7.748, 12.387], [6.448, 9.221, 18.84], [0.888, 9.164, 18.786], [0.402, 2.888, 14.876], [5.648, 7.413, 18.362], [7.682, 9.046, 16.265], [6.879, 7.84, 12.885], [7.371, 10.715, 13.181], [6.687, 7.414, 16.682], [6.474, 4.77, 15.454], [4.164, 5.703, 13.673], [6.108, 1.131, 11.529], [0.253, 4.117, 12.323], [6.425, 5.436, 18.568], [5.775, 2.693, 12.537], [2.725, 5.114, 10.766], [4.377, 3.893, 12.674], [7.763, 8.973, 14.328], [5.834, 1.384, 14.171], [2.518, 3.692, 12.056], [5.182, 3.658, 18.23], [0.601, 6.769, 13.807]]}, "run_times": ["melt and quench of 2 cells with the learned potential PET-MAD, 64 runs (162 atoms): 2,001 to 4,975 s each on 4 vCPUs (AMD EPYC, Intel Xeon).", "r²SCAN relaxation, 128 runs (162 atoms): 108 to 693 s each on 16 vCPUs (AMD EPYC, Intel Xeon).", "HSE06 single point, 4 runs (162 atoms): 415 to 692 s each on 16 vCPUs (AMD EPYC)."]}